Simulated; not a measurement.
{"formula": "Y5TiP6", "space_group": "C2/m", "property": "relaxed structure and formation energy", "method": {"name": "r²SCAN", "program": "dft", "known_error": "On compounds other than oxides and halides in our tests, it missed measured formation enthalpies by 0.06 eV per atom and volumes by 1.6% on average. Its competing phases and elements may have used any of our builds. Put on one zero, their energies agreed within 0.13 meV per atom in nine of ten, but about one magnetic run in fifty ended in another state."}, "notes": ["A learned potential took the relaxation's first steps, and DFT finished it. No distortion of lower symmetry was looked for, except any that an order of spins or orbitals brings, so the crystal may be unstable against one.", "The hull is built from a list of measured and predicted phases of these elements, in the same method. Most of those were relaxed by a learned potential and then loosely by DFT, which in a few left the potential's cell as it was.", "In our tests the cohesive energies of 22 transition metals missed by 0.4 eV per atom on average, and a compound carries its elements' errors in proportion.", "The states at the Fermi level are averaged over about 0.1 eV.", "A label such as Y1 counts that element's sites, in the structure's order.", "The formation energy is relative to hcp Y (ferromagnetic in r²SCAN, unlike the real metal; the moments lower that metal by about 40 meV per Y atom), ω-Ti (lower in r²SCAN than its usual form) and black P (measured enthalpies usually start from red P or else from white P, which lies higher).", "Our list of phases has no other structure of this formula, so none was compared."], "values": {"formation_energy_eV_per_atom": -1.706, "energy_above_hull_meV_per_atom": 73, "cohesive_energy_eV_per_atom": 5.51, "band_gap_eV": 0.0, "states_at_fermi_level_per_eV_per_atom": 0.22, "unenhanced_sommerfeld_coefficient_mJ_per_K2_per_mol_of_atoms": 0.51, "density_g_per_cm3": 4.37, "volume_Å3_per_atom": 21.49, "magnetic_order": "none", "dimensions_of_bonding": 3, "is_polar": false, "nearest_neighbours_Å": {"Ti–P": 2.64, "Y–P": 2.78}, "neighbours": {"Y1": "6 P (4 at 2.78 and 2 at 2.92 Å) [YP₆ octahedron, angles 84 to 96°]", "Y2": "6 P (2 at 2.78, 2 at 2.80 and 2 at 2.89 Å) [YP₆ octahedron, angles 84 to 93°]", "Y3": "6 P at 2.79 Å [YP₆ octahedron, angles 84 to 93°]", "Ti": "6 P (4 at 2.64 and 2 at 2.65 Å) [TiP₆ octahedron]", "P1": "1 Ti at 2.65 Å and 5 Y (2 at 2.79, 2 at 2.80 and 1 at 2.92 Å)", "P2": "1 Ti at 2.64 Å and 5 Y (2 at 2.78, 2 at 2.79 and 1 at 2.89 Å)"}, "shortest_distances_of_other_pairs_Å": {"Y–Y": 3.89, "Y–Ti": 3.93}, "lowest_mixture_of_other_formulas": [{"formula": "YP", "space_group": "Fm-3m", "share_of_atoms": 0.833, "formation_energy_eV_per_atom": -1.872, "structure_is_from": "the Materials Project"}, {"formula": "TiP", "space_group": "P6_3/mmc", "share_of_atoms": 0.167, "formation_energy_eV_per_atom": -1.314, "structure_is_from": "the Materials Project"}], "energy_above_that_mixture_meV_per_atom": 73}, "structure": {"cell": {"a": 6.814, "b": 11.795, "c": 6.812, "beta": 109.55}, "sites": [["Y", "2a", 0, 0, 0], ["Y", "4g", 0, 0.3301, 0], ["Y", "4h", 0, 0.1657, 0.5], ["Ti", "2d", 0, 0.5, 0.5], ["P", "4i", 0.2645, 0, 0.7408], ["P", "8j", 0.2376, 0.3416, 0.7385]], "relaxed_in": "r²SCAN", "before_relaxation": {"source": "a guess, made by putting other elements into a known structure and scaling its cell", "space_group": "C2/m", "cell": {"a": 6.745, "b": 11.673, "c": 6.745, "beta": 109.48}, "sites": [["Y", "2a", 0, 0, 0], ["Y", "4g", 0, 0.3309, 0], ["Y", "4h", 0, 0.1659, 0.5], ["Ti", "2d", 0, 0.5, 0.5], ["P", "4i", 0.2578, 0, 0.7459], ["P", "8j", 0.2435, 0.3376, 0.7439]]}}, "notes_on_the_results": {"notes": ["Through their 6 P, Y1 and Y2 each share edges with 10 Y and 2 Ti, and corners with 4 Y (Y–P–Y 174°) and 2 Ti. Through its 6 P, Y3 shares edges with 9 Y and 3 Ti, and corners with 6 Y (Y–P–Y 174°). Through its 6 P, Ti shares edges with 12 Y, and corners with 6 Y.", "No lower state came from starting with parallel or opposed spins. The first, coarse run had moments, which died in the relaxation."]}, "run_times": {"relaxation_and_ground_state": ["The learned potential PET-MAD, first guess at the structure, which DFT may not use (12 atoms): 9 s on 4 vCPUs (AMD EPYC).", "r²SCAN single point, 7 runs (12 atoms): from 11 s (5×5×5 k-mesh, light settings) to 16 s (36 k-points, spin-polarised) on 4 vCPUs (AMD EPYC), summing to 96 s.", "r²SCAN single point, 9 runs: from 9 s (12 atoms, 5×5×5 k-mesh, spin-polarised, light settings) to 32 s (24 atoms, 90 k-points, spin-polarised, light settings) on 16 vCPUs (AMD EPYC), summing to 2.9 min.", "r²SCAN relaxation, 2 runs (12 atoms, 180 k-points, spin-polarised, 4 steps): 18 to 20 s each on 16 vCPUs (AMD EPYC).", "r²SCAN single point with band energies (12 atoms, 192 k-points, bands at 222 k-points): 16 s on 16 vCPUs (AMD EPYC).", "Together these used 68 vCPU-minutes."]}}